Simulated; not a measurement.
{"formula": "MgHgSe2", "space_group": "Pmn2_1", "property": "shifts of the vibrations at Γ with pressure", "method": {"name": "harmonic modes at Γ, from force constants by displacements in r²SCAN+rVV10, in cells with 2% less and more volume, with the shape and atoms relaxed", "program": "The DFT code, with our own scripts for the modes and their slopes", "known_error": "In our tests on 14 insulators without moments, half of 62 measured slopes, all under 10 cm⁻¹ per GPa, were met within 0.4, and nine in ten within 1.1."}, "notes": ["A Grüneisen parameter is −d ln ν/d ln V, and a slope is that times the frequency over the bulk modulus, both at zero pressure and 0 K.", "Under 50 cm⁻¹ neither a Grüneisen parameter nor a slope counts as a value, since a small error in the forces can change them much.", "In our tests, two codes' Grüneisen parameters differed by up to 0.15 for lines above 170 cm⁻¹, and mostly by up to 0.4 for those from 90 to 150, and none under 90 was compared. For a line near 90 cm⁻¹ that pressure softens fast, they were −5.9 and −4.4.", "Polar modes are taken at their transverse frequencies.", "The values leave out spin–orbit coupling.", "The remaining notes are on the crystal's structure and ground state.", "Without spin–orbit coupling, a narrow gap in r²SCAN+rVV10 of a compound of Sb, Te, Hg or Tl can be too wide as well as too narrow."], "caution": "Some of these results are doubtful; see the notes after them.", "values": {"highest_mode_slope_cm-1_per_GPa": 7.5, "highest_mode_gruneisen_parameter": 1.28, "least_gruneisen_parameter_of_modes_from_50_cm-1": -2.1, "modes": [{"frequency_cm-1": 18, "symmetry": "A2", "allowed_in": "Raman", "gruneisen_parameter": null, "slope_cm-1_per_GPa": null, "kinetic_energy_and_motion": "Hg 85%"}, {"frequency_cm-1": 25, "symmetry": "A1", "allowed_in": "Raman and infrared", "gruneisen_parameter": null, "slope_cm-1_per_GPa": null, "kinetic_energy_and_motion": "Hg 78%, Se 19%"}, {"frequency_cm-1": 35, "symmetry": "B1", "allowed_in": "Raman and infrared", "gruneisen_parameter": null, "slope_cm-1_per_GPa": null, "kinetic_energy_and_motion": "Se 55%, Hg 28%, Mg 17%"}, {"frequency_cm-1": 50, "symmetry": "B2", "allowed_in": "Raman and infrared", "gruneisen_parameter": null, "slope_cm-1_per_GPa": null, "kinetic_energy_and_motion": "Hg 70%, Se 24%"}, {"frequency_cm-1": 64, "symmetry": "A1", "allowed_in": "Raman and infrared", "gruneisen_parameter": -0.5, "slope_cm-1_per_GPa": -0.7, "kinetic_energy_and_motion": "Se 54%, Hg 28%, Mg 18%"}, {"frequency_cm-1": 65, "symmetry": "A2", "allowed_in": "Raman", "gruneisen_parameter": -2.1, "slope_cm-1_per_GPa": -2.6, "kinetic_energy_and_motion": "Se 76%, Mg 24%"}, {"frequency_cm-1": 100, "symmetry": "B2", "allowed_in": "Raman and infrared", "gruneisen_parameter": 0.9, "slope_cm-1_per_GPa": 1.8, "kinetic_energy_and_motion": "Hg 51%, Se 42%"}, {"frequency_cm-1": 125, "symmetry": "A1", "allowed_in": "Raman and infrared", "gruneisen_parameter": 0.7, "slope_cm-1_per_GPa": 1.8, "kinetic_energy_and_motion": "Se 72%, Hg 16%"}, {"frequency_cm-1": 137, "symmetry": "B1", "allowed_in": "Raman and infrared", "gruneisen_parameter": 1.9, "slope_cm-1_per_GPa": 5.0, "kinetic_energy_and_motion": "Se 80%, Hg 20%; stretches Hg–Se"}, {"frequency_cm-1": 153, "symmetry": "B2", "allowed_in": "Raman and infrared", "gruneisen_parameter": 1.6, "slope_cm-1_per_GPa": 4.8, "kinetic_energy_and_motion": "Se 82%, Hg 16%; stretches Hg–Se"}, {"frequency_cm-1": 159, "symmetry": "A2", "allowed_in": "Raman", "gruneisen_parameter": 1.6, "slope_cm-1_per_GPa": 5.1, "kinetic_energy_and_motion": "Se 85%; stretches Hg–Se"}, {"frequency_cm-1": 161, "symmetry": "A1", "allowed_in": "Raman and infrared", "gruneisen_parameter": 1.5, "slope_cm-1_per_GPa": 4.7, "kinetic_energy_and_motion": "Se 88%; stretches Hg–Se"}, {"frequency_cm-1": 162, "symmetry": "B2", "allowed_in": "Raman and infrared", "gruneisen_parameter": 1.1, "slope_cm-1_per_GPa": 3.5, "kinetic_energy_and_motion": "Se 84%; stretches Hg–Se"}, {"frequency_cm-1": 163, "symmetry": "A1", "allowed_in": "Raman and infrared", "gruneisen_parameter": 1.5, "slope_cm-1_per_GPa": 4.7, "kinetic_energy_and_motion": "Se 83%; stretches Hg–Se"}, {"frequency_cm-1": 172, "symmetry": "B2", "allowed_in": "Raman and infrared", "gruneisen_parameter": 1.3, "slope_cm-1_per_GPa": 4.4, "kinetic_energy_and_motion": "Se 100%; stretches Hg–Se"}, {"frequency_cm-1": 270, "symmetry": "A1", "allowed_in": "Raman and infrared", "gruneisen_parameter": 1.78, "slope_cm-1_per_GPa": 9.4, "kinetic_energy_and_motion": "Mg 77%, Se 23%; stretches Mg–Se"}, {"frequency_cm-1": 277, "symmetry": "B2", "allowed_in": "Raman and infrared", "gruneisen_parameter": 1.67, "slope_cm-1_per_GPa": 9.0, "kinetic_energy_and_motion": "Mg 82%, Se 18%; stretches Mg–Se"}, {"frequency_cm-1": 278, "symmetry": "A2", "allowed_in": "Raman", "gruneisen_parameter": 2.09, "slope_cm-1_per_GPa": 11.4, "kinetic_energy_and_motion": "Mg 76%, Se 24%; stretches Mg–Se"}, {"frequency_cm-1": 283, "symmetry": "B1", "allowed_in": "Raman and infrared", "gruneisen_parameter": 1.88, "slope_cm-1_per_GPa": 10.4, "kinetic_energy_and_motion": "Mg 76%, Se 24%; stretches Mg–Se"}, {"frequency_cm-1": 288, "symmetry": "A1", "allowed_in": "Raman and infrared", "gruneisen_parameter": 1.69, "slope_cm-1_per_GPa": 9.5, "kinetic_energy_and_motion": "Mg 80%, Se 20%; stretches Mg–Se"}, {"frequency_cm-1": 299, "symmetry": "B2", "allowed_in": "Raman and infrared", "gruneisen_parameter": 1.28, "slope_cm-1_per_GPa": 7.5, "kinetic_energy_and_motion": "Mg 91%; stretches Mg–Se"}], "bulk_modulus_GPa": 51, "percent_change_of_axes_for_1_percent_of_volume": {"a": 0.31, "b": 0.35, "c": 0.35}}, "structure": {"cell": {"a": 4.28, "b": 8.49, "c": 6.04}, "sites": [["Mg", "2a", 0, 0.1226, 0], ["Hg", "2a", 0, 0.6329, 0.0058], ["Se", "2a", 0, 0.3696, 0.2439], ["Se", "2a", 0, 0.8865, 0.266]], "relaxed_in": "r²SCAN+rVV10", "starting_structure": "a calculated one from the Alexandria database"}, "ground_state": {"method": "r²SCAN+rVV10", "program": "dft", "energy_above_hull_meV_per_atom": 35, "magnetic_order": "none"}, "notes_on_the_results": {"notes": ["The lowest frequency is too near zero to tell whether the crystal would distort, since for such a vibration a real one under 20 cm⁻¹ can't be told from an imaginary one.", "A separate calculation of its harmonic spectrum, by frozen waves, found no imaginary mode at its own wavevectors."]}, "run_times": {"this_property": ["r²SCAN+rVV10 relaxation in a fixed cell, 8 runs (8 atoms, 180 k-points): from 11 s (1 step) to 26 s (4 steps) on 16 vCPUs (AMD EPYC), summing to 2.6 min.", "r²SCAN+rVV10 finite-difference Γ-point phonons with their ground state, 4 runs (8 atoms): from 78 s (108 k-points) to 7.7 min (384 k-points) on 16 vCPUs, summing to 17 min.", "Together these used 5.2 vCPU-hours."]}}